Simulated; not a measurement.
{"series": "CH3NC(CH2)N* → CH2CN* + CH3N*, on the clean faces of conductors", "what_changes": "the face", "about": "These values are gathered from the members' own records, and the series may have further members that aren't given here. A pair of members is compared in the methods that have both. The methods disagree on it if two put it in opposite orders, each by more than any stated margin, and it's otherwise too close to tell if one is within that margin. Signs are counted likewise. A percentage is null where the mean size is within the margin. Agreement between methods doesn't show that they're right.", "quantities": [{"quantity": "the reaction's energy, in eV", "methods_and_checks": ["Plane-wave PAW DFT. rev-vdW-DF2 made the structures and vibrations, from starts that learned potentials proposed, and r²SCAN+rVV10, optB88-vdW and RPBE are single points on those structures. optB88-vdW is close kin to rev-vdW-DF2, so their agreement shows little, and RPBE has no dispersion, so it binds large fragments too weakly. A star marks what is adsorbed. Each fragment is alone in its cell on a clean face, where a film that grows is crowded and rough. Energies are electronic, with no zero-point energy unless they say so. Against 9 binding energies of H, O and small molecules on Ru, Rh and Ir, derived from measurements, the mean absolute error was 0.33 eV (29% of the mean size) in rev-vdW-DF2, 0.49 (43%) in r²SCAN+rVV10, 0.33 (29%) in optB88-vdW and 0.29 (25%) in RPBE. In rev-vdW-DF2, all of them were too strong. RPBE's error is mostly that of NH₃ and two alkanes, which it binds too weakly or not at all. In rev-vdW-DF2, 7 differences between them of over 0.2 eV (0.61 on average) were 25% off, and 100% had the right sign. So rev-vdW-DF2 missed our pass mark (0.2 eV and 25%, with differences under 50% off and 85% right in sign). Trends between faces are barely tested. No measured case had a halogen, a precursor or a large ligand, or was on Mo or a compound."], "members": [{"member": "NiAl(100)", "rev-vdW-DF2": 0.29, "r²SCAN+rVV10": 0.42, "optB88-vdW": 0.14, "RPBE": 0.24}, {"member": "RuAl(100)", "rev-vdW-DF2": 0.88, "r²SCAN+rVV10": 1.0, "optB88-vdW": 0.82, "RPBE": 0.93}, {"member": "η₂-CuAl(001)", "rev-vdW-DF2": 0.61, "r²SCAN+rVV10": 0.77, "optB88-vdW": 0.47, "RPBE": 0.28}], "agreement": {"margin": 0.05, "all methods but RPBE": {"on_each_member's_sign": {"agree": 3, "disagree": 0}, "on_each_pair's_order": {"agree": 3, "disagree": 0}}, "all methods": {"on_each_member's_sign": {"agree": 3, "disagree": 0}, "on_each_pair's_order": {"agree": 2, "disagree": 0, "too_close_to_tell": 1}}, "r²SCAN+rVV10 against rev-vdW-DF2": {"on_each_member's_sign": {"agree": 3, "disagree": 0}, "on_each_pair's_order": {"agree": 3, "disagree": 0}, "mean_difference": 0.137, "mean_absolute_difference_as_percent_of_the_mean_size": 23.0, "mean_absolute_difference_in_changes_between_members_as_percent_of_their_mean_size": 6.8}, "optB88-vdW against rev-vdW-DF2": {"on_each_member's_sign": {"agree": 3, "disagree": 0}, "on_each_pair's_order": {"agree": 3, "disagree": 0}, "mean_difference": -0.117, "mean_absolute_difference_as_percent_of_the_mean_size": 19.7, "mean_absolute_difference_in_changes_between_members_as_percent_of_their_mean_size": 15.3}, "RPBE against rev-vdW-DF2": {"on_each_member's_sign": {"agree": 3, "disagree": 0}, "on_each_pair's_order": {"agree": 2, "disagree": 0, "too_close_to_tell": 1}, "mean_difference": -0.11, "mean_absolute_difference_as_percent_of_the_mean_size": 24.2, "mean_absolute_difference_in_changes_between_members_as_percent_of_their_mean_size": 64.4}}}, {"quantity": "the barrier, as the rise from the reactants to the highest of them, the top and the products, in eV", "methods_and_checks": ["Plane-wave PAW DFT. rev-vdW-DF2 made the structures and vibrations, from starts that learned potentials proposed, and r²SCAN+rVV10, optB88-vdW and RPBE are single points on those structures. optB88-vdW is close kin to rev-vdW-DF2, so their agreement shows little, and RPBE has no dispersion, so it binds large fragments too weakly. A star marks what is adsorbed. Each fragment is alone in its cell on a clean face, where a film that grows is crowded and rough. Energies are electronic, with no zero-point energy unless they say so. Against 15 barriers of small molecules on Ru, Rh, Ir and NiAl, derived from measurements (three are those of functionals that match molecular beams, one of them RPBE), the mean absolute error was 0.41 eV (46% of the mean size) in rev-vdW-DF2, 0.50 (55%) in r²SCAN+rVV10, 0.35 (39%) in optB88-vdW and 0.16 (18%) in RPBE. On average rev-vdW-DF2 put the 7 from the gas 0.56 eV (77%) too low, the 5 splittings on the surface 0.29 eV (31%) too low and the 3 recombinations 0.28 eV (22%) too high. In rev-vdW-DF2, 29 differences between them of over 0.2 eV (0.87 on average) were 58% off, and 86% had the right sign. So rev-vdW-DF2 missed our pass mark (0.2 eV and 25%, with differences under 50% off and 85% right in sign). RPBE met it. Trends between faces are barely tested. No measured case had a halogen, a precursor or a large ligand, or was on Mo or a silicide."], "members": [{"member": "NiAl(100)", "rev-vdW-DF2": 1.21, "r²SCAN+rVV10": 1.26, "optB88-vdW": 1.15, "RPBE": 1.14}, {"member": "RuAl(100)", "rev-vdW-DF2": 1.36, "r²SCAN+rVV10": 1.55, "optB88-vdW": 1.26, "RPBE": 1.18}, {"member": "η₂-CuAl(001)", "rev-vdW-DF2": 1.54, "r²SCAN+rVV10": 1.63, "optB88-vdW": 1.46, "RPBE": 1.38}], "agreement": {"margin": 0.05, "all methods but RPBE": {"on_each_member's_sign": {"agree": 3, "disagree": 0}, "on_each_pair's_order": {"agree": 3, "disagree": 0}}, "all methods": {"on_each_member's_sign": {"agree": 3, "disagree": 0}, "on_each_pair's_order": {"agree": 2, "disagree": 0, "too_close_to_tell": 1}}, "r²SCAN+rVV10 against rev-vdW-DF2": {"on_each_member's_sign": {"agree": 3, "disagree": 0}, "on_each_pair's_order": {"agree": 3, "disagree": 0}, "mean_difference": 0.11, "mean_absolute_difference_as_percent_of_the_mean_size": 8.0, "mean_absolute_difference_in_changes_between_members_as_percent_of_their_mean_size": 42.4}, "optB88-vdW against rev-vdW-DF2": {"on_each_member's_sign": {"agree": 3, "disagree": 0}, "on_each_pair's_order": {"agree": 3, "disagree": 0}, "mean_difference": -0.08, "mean_absolute_difference_as_percent_of_the_mean_size": 5.8, "mean_absolute_difference_in_changes_between_members_as_percent_of_their_mean_size": 12.1}, "RPBE against rev-vdW-DF2": {"on_each_member's_sign": {"agree": 3, "disagree": 0}, "on_each_pair's_order": {"agree": 2, "disagree": 0, "too_close_to_tell": 1}, "mean_difference": -0.137, "mean_absolute_difference_as_percent_of_the_mean_size": 10.0, "mean_absolute_difference_in_changes_between_members_as_percent_of_their_mean_size": 33.3}}}]}